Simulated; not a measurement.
{"stack_from_the_bottom_up": "Mo2N(001) | Rh(111)", "subject": "The electrical resistance and the adhesion of a clean, sharp join of two conductors, as at the floor of a via in a chip's wiring.", "series": ["Sharp joins with Mo2N(001) (what changes is the other conductor, and with it the match of the lattices)", "Sharp joins with Rh(111) (what changes is the other conductor, and with it the match of the lattices)"], "method": {"structure": "Plane-wave PAW r²SCAN in our DFT code, at 0 K, with a smooth cutoff centred on 510 eV and no spin–orbit coupling. The slab has 150 atoms and 92 Å², with vacuum beyond it and a dipole correction. Its crystals share one plane lattice, at which each bulk was relaxed along the normal. Each lead's outer planes keep that bulk's spacing, and the upper ones move as one block. The rest was relaxed with 10 k-points in the plane and 0.2 eV of Gaussian smearing, without spin.", "search": "The learned potentials PET-MAD-XS and PET-MAD proposed forms, in 360 relaxations and short anneals. Those varied each crystal's translation and twin, and the number of each lead's atoms at its face (by whole formula units), which come from or go to its bulk. 2 of 2 independent searches ended within 0.01 J/m² of PET-MAD's lowest. r²SCAN relaxed 7 forms, and the lowest that kept both leads' crystals whole is given, whose start PET-MAD had put 0.01 J/m² over its own. The faces, their terminations and orientation, and the repeat were chosen, and not searched. The interfaces were kept sharp, so mixing and reaction weren't tried.", "resistance": "Landauer transmission at zero bias between two semi-infinite perfect crystals, from plane-wave PAW DFT in our DFT code, in r²SCAN, PBEsol and LAK (the meta-GGA of Lebeda, Aschebrock and Kümmel), all on one structure. The junction's potential comes from a slab of 315 atoms, with about 15 Å or more of each crystal, k-points that span 38 Å or more, a Gaussian smearing of 0.1 eV and no search for lower electronic states. Each crystal's potential comes from a bulk run of its own. The plane waves fade out smoothly around 510 eV in r²SCAN, 480 eV in PBEsol and 570 eV in LAK. The conductance per area, G, is averaged over the electrons' energies at 300 K, with the atoms at rest, and is summed over 52 inequivalent k-points in r²SCAN, on a fixed mesh of 10×10. With G₁ and G₂ the perfect crystals' ballistic conductances, the specific resistance is 1/G − (1/G₁ + 1/G₂)/2, a formula that takes the arriving electrons' directions to be randomised. 1 fΩ m² is 10⁻¹⁵ Ω m².", "adhesion": "The work of adhesion parts two materials. A bare lead is left with a perfect, pure face, for which any atoms come from or go to its bulk. Each half keeps the stack's plane lattice, and was shaken and relaxed by r²SCAN, with no search for reconstructions. The energies are single points with 20 k-points and 0.15 eV of smearing, extrapolated to none, each with a search for lower electronic states, which tries other magnetic orders in r²SCAN only. PBEsol and RPBE use r²SCAN's structures, scaled evenly to their own mean volume of the two leads."}, "checks_and_errors": {"resistance": "This method missed its lab check. On sharp joins of 27 pairs of elemental metals, the main method differed from the resistances measured in cold, mostly sputtered multilayers by a factor of 1.8 on average, with 16 too high, and several off by over threefold. A magnet counted by a quarter of the sum of its two spins' resistances. Without the 4 pairs that mix most in those samples the mean factor was 1.6. Where two pairs' measurements differ by over 75%, it ordered them rightly 83% of the time. Through a layer of h-BN it was many orders of magnitude under the one measurement, whose transferred sheet may not have been in clean contact. We found no usable measurement for a conducting liner, a residue or a compound's join. As a second code, SIESTA with TBtrans repeated 88 of our smaller junctions in PBEsol, on the same structures and by the same formula. Of those, 53 had a liner or residue, and 81 were drawn at random. It gave no result on 2 more. It hadn't finished 2 more. Our DFT code's whole resistance differed from SIESTA's by a median 1.9%, and by at most 17%.", "adhesion": "Works of adhesion missed our lab check, on 12 similar pairs, nearly all with Cu. Clean cells at 0 K differed from the measurements, most of which were made hot, by 99% of their size on average (10 too high).", "our_tests_of_these_stacks": "In 12 stacks, longer leads with refined k-points moved the resistance by under 4%, but by 9% through graphene. In eight, denser k-points moved the work by under 1%. Relaxing 4 Å more of each lead moved the work by up to 3%, and the resistance by up to 4% in six joins and by 5, 9 and 21% through three crystalline films. In 12 joins drawn at random, a search of twice the effort from another seed found a form over 0.01 J/m² lower once, by 0.02 J/m². Another orientation can change both values far more. ", "limits": "A real join is often rough, mixed or contaminated. A small repeat has no widely spaced misfit dislocations, and fixes the crystals' orientation and strain."}, "layers_in_r²SCAN": {"lower Mo2N": {"crystal": "fcc metal with ordered N in half of its octahedral holes", "surface_cells": 5, "principal_strains_in_the_plane_percent": [1.9, -0.1], "strain_along_the_normal_percent": -1.0}, "upper Rh": {"crystal": "fcc", "surface_cells": 15, "principal_strains_in_the_plane_percent": [0.1, -1.8], "strain_along_the_normal_percent": 0.5, "least_angle_between_its_closest_rows_of_metal_atoms_and_those_of_the_crystal_below_deg": 4}, "atoms_added_to_the_lower_and_the_upper_lead's_perfect_face": [0, 0]}, "resistance": {"by_method": {"r²SCAN": {"specific_resistance_fOhm_m2": 1.79, "conductance_per_fOhm_m2": 0.3812, "perfect_crystal's_ballistic_conductance_per_fOhm_m2": {"lower Mo2N": 0.823, "upper Rh": 2.25}, "percent_of_channels_reflected": {"lower Mo2N": 53.7, "upper Rh": 83.0}, "percent_that_must_reflect_for_want_of_a_channel_at_the_same_wavevector_of_this_cell": {"lower Mo2N": 0.0, "upper Rh": 63.0}, "change_in_the_resistance_on_every_other_k_point_percent": -0.2}, "PBEsol": {"specific_resistance_fOhm_m2": 1.72, "conductance_per_fOhm_m2": 0.3933, "perfect_crystal's_ballistic_conductance_per_fOhm_m2": {"lower Mo2N": 0.838, "upper Rh": 2.24}, "percent_of_channels_reflected": {"lower Mo2N": 53.1, "upper Rh": 82.4}, "percent_that_must_reflect_for_want_of_a_channel_at_the_same_wavevector_of_this_cell": {"lower Mo2N": 0.0, "upper Rh": 63.0}, "change_in_the_resistance_on_every_other_k_point_percent": -1.1}, "LAK": {"specific_resistance_fOhm_m2": 1.86, "conductance_per_fOhm_m2": 0.3701, "perfect_crystal's_ballistic_conductance_per_fOhm_m2": {"lower Mo2N": 0.809, "upper Rh": 2.26}, "percent_of_channels_reflected": {"lower Mo2N": 54.2, "upper Rh": 83.6}, "percent_that_must_reflect_for_want_of_a_channel_at_the_same_wavevector_of_this_cell": {"lower Mo2N": 0.0, "upper Rh": 64.0}, "change_in_the_resistance_on_every_other_k_point_percent": 0.9}}, "range_across_methods_as_percent_of_their_mean": 7.8, "what_it_adds_to_a_via_of_10_by_10_nm_in_r²SCAN_ohm": 17.9, "specific_resistance_if_the_join_scattered_every_electron_at_random_from_r²SCAN's_leads_fOhm_m2": 0.83}, "adhesion": {"lower Mo2N | upper Rh": {"work_of_adhesion_J_m2": {"r²SCAN": 3.51, "PBEsol": 3.74, "RPBE": 2.77}, "work_functions_of_the_parted_faces_in_r²SCAN_eV": {"lower half": 3.6, "upper half": 5.17}}}, "with_copper_for_comparison": {"Mo2N(001) | Cu(111)": {"specific_resistance_fOhm_m2": {"r²SCAN": 2.58, "PBEsol": 2.46, "LAK": 2.62}, "work_of_adhesion_J_m2": {"r²SCAN": 2.41, "PBEsol": 2.63, "RPBE": 1.76}}, "Cu(111) | Rh(111)": {"specific_resistance_fOhm_m2": {"r²SCAN": 0.422, "PBEsol": 0.427, "LAK": 0.418}, "work_of_adhesion_J_m2": {"r²SCAN": 3.27, "PBEsol": 3.48, "RPBE": 2.46}}}, "bonds_and_charges_in_r²SCAN": {"lower Mo2N | upper Rh": {"spacing_of_the_two_first_layers_A": 2.29, "their_ranges_of_heights_A": [0.36, 0.27], "pairs_of_the_two_materials": {"N-Rh": {"shortest_A": 2.19, "within_2.56_A": {"per_nm2": 2.2, "mean_A": 2.2}}, "Mo-Rh": {"shortest_A": 2.44, "within_3.44_A": {"per_nm2": 33.6, "mean_A": 2.81}}}, "atoms_at_the_interface": {"lower Mo2N": {"Mo": {"atoms": 10, "mean_bader_charge_e": 0.98, "mean_hirshfeld_moment_muB": 0.0}, "N": {"atoms": 5, "mean_bader_charge_e": -1.47, "mean_hirshfeld_moment_muB": 0.0}}, "upper Rh": {"Rh": {"atoms": 15, "mean_bader_charge_e": -0.16, "mean_hirshfeld_moment_muB": -0.01}}}}, "the leads' deeper relaxed planes": {"lower Mo2N": {"Mo": {"atoms": 20, "mean_bader_charge_e": 0.77, "mean_hirshfeld_moment_muB": 0.0}, "N": {"atoms": 10, "mean_bader_charge_e": -1.56, "mean_hirshfeld_moment_muB": 0.0}}, "upper Rh": {"Rh": {"atoms": 30, "mean_bader_charge_e": 0.0, "mean_hirshfeld_moment_muB": -0.05}}}, "net_bader_charge_e_per_nm2": {"lower Mo2N": 2.5, "upper Rh": -2.5}}, "notes": ["In r²SCAN, PBEsol and LAK: a crystal's potential in the slab strays from its bulk's by over 0.15 eV somewhere, so the slab may be too short.", "r²SCAN found moments of up to 0.8 μB in the stack, 0.8 μB in the lower half and 0.4 μB in the upper half, counting the slab's far faces. The other methods' single points lost them, so those moments may be an artefact of r²SCAN."], "structure": {"about": "The relaxed slab. Its first 30 atoms and its next 30 are perfect crystal, which the lower and the upper lead continue.", "cell_A": [[9.6018, 0.0, 0.0], [-0.1863, 9.5982, 0.0], [0.0, 0.0, 33.0]], "atoms_A": [["Mo", 8.586, 2.879, 8.705], ["Mo", 0.83, 6.719, 8.705], ["Mo", 2.862, 0.96, 8.705], ["Mo", 4.708, 4.799, 8.705], ["Mo", 6.554, 8.638, 8.705], ["N", -0.093, 4.799, 8.58], ["N", 1.753, 8.638, 8.58], ["N", 3.785, 2.879, 8.58], ["N", 5.631, 6.719, 8.58], ["N", 7.663, 0.96, 8.58], ["Mo", 7.57, 5.759, 8.469], ["Mo", 0.0, 0.0, 8.469], ["Mo", 1.846, 3.839, 8.469], ["Mo", 3.692, 7.679, 8.469], ["Mo", 5.724, 1.92, 8.469], ["Mo", 6.647, 3.839, 6.736], ["Mo", 8.493, 7.679, 6.736], ["Mo", 0.923, 1.92, 6.736], ["Mo", 2.769, 5.759, 6.736], ["Mo", 4.801, 0.0, 6.736], ["N", 4.708, 4.799, 6.625], ["N", 6.554, 8.638, 6.625], ["N", 8.586, 2.879, 6.625], ["N", 0.83, 6.719, 6.625], ["N", 2.862, 0.96, 6.625], ["Mo", 5.631, 6.719, 6.5], ["Mo", 7.663, 0.96, 6.5], ["Mo", -0.093, 4.799, 6.5], ["Mo", 1.753, 8.638, 6.5], ["Mo", 3.785, 2.879, 6.5], ["Rh", 3.366, 8.928, 23.439], ["Rh", 5.938, 8.288, 23.439], ["Rh", 8.511, 7.648, 23.439], ["Rh", 1.482, 7.008, 23.439], ["Rh", 4.055, 6.368, 23.439], ["Rh", 6.628, 5.728, 23.439], ["Rh", 9.201, 5.088, 23.439], ["Rh", 2.172, 4.449, 23.439], ["Rh", 4.745, 3.809, 23.439], ["Rh", 7.318, 3.169, 23.439], ["Rh", 0.289, 2.529, 23.439], ["Rh", 2.862, 1.889, 23.439], ["Rh", 5.435, 1.249, 23.439], ["Rh", 8.008, 0.609, 23.439], ["Rh", 0.793, 9.568, 23.439], ["Rh", 1.887, 8.494, 25.644], ["Rh", 4.46, 7.855, 25.644], ["Rh", 7.033, 7.215, 25.644], ["Rh", 0.004, 6.575, 25.644], ["Rh", 2.577, 5.935, 25.644], ["Rh", 5.15, 5.295, 25.644], ["Rh", 7.723, 4.655, 25.644], ["Rh", 0.694, 4.015, 25.644], ["Rh", 3.267, 3.375, 25.644], ["Rh", 5.84, 2.735, 25.644], ["Rh", 8.413, 2.096, 25.644], ["Rh", 1.384, 1.456, 25.644], ["Rh", 3.957, 0.816, 25.644], ["Rh", 6.529, 0.176, 25.644], ["Rh", 8.916, 9.134, 25.644], ["Mo", 8.496, 7.674, 14.512], ["Mo", 1.014, 1.851, 14.683], ["Mo", 2.733, 5.799, 14.581], ["Mo", 4.658, 9.555, 14.569], ["Mo", 6.566, 3.909, 14.669], ["N", 6.595, 8.634, 14.616], ["N", 8.589, 2.877, 14.389], ["N", 0.799, 6.721, 14.622], ["N", 2.899, 0.954, 14.335], ["N", 4.674, 4.805, 14.323], ["Mo", 7.642, 1.045, 14.454], ["Mo", -0.069, 4.712, 14.459], ["Mo", 1.813, 8.666, 14.495], ["Mo", 3.778, 2.885, 14.551], ["Mo", 5.575, 6.687, 14.481], ["Mo", 9.592, -0.002, 12.732], ["Mo", 1.823, 3.85, 12.727], ["Mo", 3.694, 7.677, 12.687], ["Mo", 5.749, 1.908, 12.727], ["Mo", 7.582, 5.759, 12.731], ["N", 0.923, 1.921, 12.533], ["N", 2.764, 5.757, 12.476], ["N", 4.805, 0.003, 12.465], ["N", 6.649, 3.836, 12.52], ["N", 8.493, 7.678, 12.383], ["Mo", 8.585, 2.878, 12.352], ["Mo", 0.819, 6.731, 12.505], ["Mo", 2.863, 0.953, 12.324], ["Mo", 4.71, 4.805, 12.317], ["Mo", 6.564, 8.626, 12.507], ["Mo", 7.675, 0.974, 10.702], ["Mo", -0.101, 4.786, 10.701], ["Mo", 1.761, 8.667, 10.7], ["Mo", 3.784, 2.878, 10.681], ["Mo", 5.622, 6.688, 10.699], ["N", 5.733, 1.91, 10.599], ["N", 7.572, 5.77, 10.599], ["N", -0.188, 9.586, 10.599], ["N", 1.838, 3.848, 10.599], ["N", 3.692, 7.679, 10.579], ["Mo", 6.66, 3.837, 10.425], ["Mo", 8.494, 7.678, 10.352], ["Mo", 0.912, 1.922, 10.433], ["Mo", 2.775, 5.759, 10.406], ["Mo", 4.791, 0.002, 10.4], ["Rh", 8.011, 0.641, 16.897], ["Rh", 0.932, 0.007, 16.748], ["Rh", 3.34, 8.962, 16.765], ["Rh", 5.905, 8.306, 16.679], ["Rh", 8.489, 7.68, 16.95], ["Rh", 1.464, 7.037, 16.685], ["Rh", 4.067, 6.385, 16.764], ["Rh", 6.62, 5.73, 16.741], ["Rh", 9.167, 5.121, 16.897], ["Rh", 2.155, 4.449, 16.704], ["Rh", 4.768, 3.809, 16.806], ["Rh", 7.312, 3.178, 16.924], ["Rh", 0.246, 2.578, 16.929], ["Rh", 2.835, 1.93, 16.814], ["Rh", 5.416, 1.28, 16.712], ["Rh", 6.503, 0.199, 19.028], ["Rh", 8.907, 9.155, 19.091], ["Rh", 1.855, 8.504, 19.011], ["Rh", 4.444, 7.884, 18.986], ["Rh", 7.002, 7.232, 19.061], ["Rh", -0.006, 6.596, 19.097], ["Rh", 2.547, 5.949, 18.994], ["Rh", 5.124, 5.326, 19.017], ["Rh", 7.694, 4.668, 19.087], ["Rh", 0.681, 4.056, 19.071], ["Rh", 3.234, 3.394, 19.031], ["Rh", 5.811, 2.762, 19.066], ["Rh", 8.396, 2.099, 19.126], ["Rh", 1.354, 1.47, 19.071], ["Rh", 3.932, 0.837, 19.01], ["Rh", 4.837, 9.359, 21.237], ["Rh", 7.405, 8.724, 21.263], ["Rh", 0.396, 8.079, 21.278], ["Rh", 2.962, 7.439, 21.222], ["Rh", 5.524, 6.811, 21.247], ["Rh", 8.102, 6.164, 21.266], ["Rh", 1.085, 5.525, 21.268], ["Rh", 3.651, 4.884, 21.227], ["Rh", 6.214, 4.251, 21.266], ["Rh", 8.792, 3.602, 21.279], ["Rh", 1.77, 2.961, 21.258], ["Rh", 4.336, 2.323, 21.245], ["Rh", 6.898, 1.684, 21.268], ["Rh", 9.489, 1.037, 21.292], ["Rh", 2.461, 0.4, 21.235]]}, "run_times": ["r²SCAN relaxation of a bulk crystal, in our DFT code, 2 runs (1 to 6 atoms): 6 to 15 s each on 8 vCPUs (AMD EPYC).", "r²SCAN relaxation of the bulk crystals on their common plane lattice, in our DFT code (6 atoms): 121 s on 16 vCPUs (Intel Xeon).", "search for the stack's forms with the learned potentials PET-MAD-XS and PET-MAD, 2 runs (150 atoms): 609 to 1,052 s each on 16 vCPUs (Intel Xeon).", "r²SCAN relaxation of the stack, in our DFT code, 7 runs (149 to 153 atoms): 371 to 1,278 s each on 32 vCPUs (AMD EPYC, Intel Xeon).", "r²SCAN single point of a strained bulk crystal, in our DFT code, 2 runs (1 to 6 atoms): 94 to 160 s each on 16 vCPUs (AMD EPYC, Intel Xeon).", "r²SCAN single point, in our DFT code, in which at least one calculation stopped for want of memory: 13,503 s on 32 vCPUs (Intel Xeon).", "r²SCAN single point, in our DFT code (150 atoms): 535 s on one H100.", "r²SCAN relaxation of one of the parted halves, in our DFT code, 2 runs (75 atoms): 427 to 584 s each on 16 vCPUs (Intel Xeon).", "r²SCAN single point, in our DFT code, 2 runs (75 atoms): 8,536 to 9,342 s each on 16 vCPUs (AMD EPYC 9755, Intel Xeon).", "PBEsol relaxation of a bulk crystal, in our DFT code (6 atoms): 21 s on 16 vCPUs (AMD EPYC 9755).", "PBEsol relaxation of a bulk crystal, in our DFT code (1 atoms): 5 s on 8 vCPUs (AMD EPYC).", "PBEsol single point, in our DFT code, 2 runs (75 atoms): 416 to 1,224 s each on 16 vCPUs (AMD EPYC, Intel Xeon).", "RPBE relaxation of a bulk crystal, in our DFT code (6 atoms): 13 s on 16 vCPUs (AMD EPYC).", "RPBE relaxation of a bulk crystal, in our DFT code (1 atoms): 5 s on 8 vCPUs (AMD EPYC).", "RPBE single point, in our DFT code, 2 runs (75 atoms): 589 to 866 s each on 16 vCPUs (AMD EPYC).", "PBEsol single point, in our DFT code (150 atoms): 46 s on one H100.", "RPBE single point, in our DFT code (150 atoms): 223 s on one H100.", "r²SCAN transmission in our DFT code (315 atoms): 248 s on one H100.", "PBEsol transmission in our DFT code (315 atoms): 247 s on one H100.", "LAK transmission in our DFT code (315 atoms): 269 s on one H100."]}